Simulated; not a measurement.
{"formula": "Cu2PS5", "space_group": "P1", "property": "Bader charges", "method": {"name": "r²SCAN+rVV10, with Bader's analysis of the density", "program": "our DFT code", "known_error": "In our tests on over 100 crystals, our DFT code's and VASP's mean charges of an element differed by 0.01 e in the median, and by about 0.3 e at most, in perchlorates, where our DFT code's match a calculation with all the electrons."}, "notes": ["Sites are numbered by element in the order of the structure's list, and are given only where an element's atoms differ by 0.05 e or more.", "A Bader charge is not an oxidation state: in a salt it's usually smaller, and in an alloy it also counts how the atoms share the space.", "Our own script averages the atoms' charges, and gives any maximum of the density on a bond between two like atoms of a non-metal or metalloid to those atoms.", "The remaining notes are on the crystal's structure and ground state.", "r²SCAN+rVV10 can choose the wrong magnetic order, or give one to a crystal that really has none."], "caution": "The crystal's structure or ground state is in some doubt; see the notes after the results.", "values": {"mean_charges_e": {"Cu": 0.63, "P": 1.53, "S": -0.56}, "charges_of_unlike_sites_e": {"Cu1": 0.58, "Cu2": 0.69, "S1": -0.77, "S2": -0.34, "S3": -0.31, "S4": -0.68, "S5": -0.7}, "mean_basin_volumes_Å3": {"Cu": 13.7, "P": 10.4, "S": 24.6}}, "structure": {"cell": {"a": 4.888, "b": 5.995, "c": 6.19, "alpha": 97.47, "beta": 105.74, "gamma": 108.43}, "sites": [["Cu", "1a", 0, 0, 0], ["Cu", "1a", 0.1512, 0.6186, 0.3751], ["P", "1a", 0.16, 0.5348, 0.8255], ["S", "1a", 0.2249, 0.3359, 0.575], ["S", "1a", 0.398, 0.9554, 0.2748], ["S", "1a", 0.589, 0.7639, 0.0978], ["S", "1a", 0.9129, 0.3469, 0.0097], ["S", "1a", 0.9875, 0.7664, 0.6772]], "relaxed_in": "r²SCAN+rVV10", "starting_structure": "a calculated one from the Alexandria database"}, "ground_state": {"method": "r²SCAN+rVV10", "program": "our DFT code", "energy_above_hull_meV_per_atom": 88, "magnetic_order": "antiferromagnetic"}, "notes_on_the_results": {"notes": ["The remaining notes are on the crystal's structure and ground state.", "The crystal's relaxation moved far from the starting structure.", "The crystal's strongest bonds, judged by their lengths, formed layers before its relaxation, and now form a three-dimensional network.", "In r²SCAN+rVV10, a gap as narrow as this crystal's is often half the real one, or less."]}, "run_times": {"this_property": ["Our DFT code, r²SCAN+rVV10 single point with Bader charges (16 atoms, 120 k-points, spin-polarised): 92 s on 16 vCPUs (AMD EPYC)."]}}